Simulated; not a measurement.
{"formula": "Yb2CdGe2", "space_group": "P4/mbm", "property": "plasma frequency and Fermi velocity", "method": {"name": "r²SCAN", "program": "The DFT code and BoltzTraP2 26.3.1", "known_error": "In our tests on 28 metals, its plasma frequencies missed the measured ones by 13% in the median and were mostly too high, most of all in the magnets Fe and FeSn, at 1.7 and 2.6 times the measured."}, "notes": ["BoltzTraP2 interpolated the bands from 105 irreducible k-points. The sums over the Fermi surface are at 300 K, without spin–orbit coupling. The plasma frequency is Drude's, unscreened. All electrons are taken to have one mean free path λ, which isn't calculated. Correlations that make electrons heavier are left out.", "The remaining notes are on the crystal's structure and ground state.", "r²SCAN binds trivalent Yb too weakly, by about 0.6 eV for each Yb atom beyond its usual error, and divalent YbCl₂ by 0.4, in our tests against measurement. It also puts Yb's filled 4f levels too high, which narrows the gap of a compound of divalent Yb or closes it."], "caution": "The crystal's structure or ground state is in some doubt; see the notes after the results.", "structure": {"cell": {"a": 7.271, "c": 4.251}, "sites": [["Yb", "4g", 0.175, 0.675, 0], ["Cd", "2b", 0, 0, 0.5], ["Ge", "4h", 0.3782, 0.8782, 0.5]], "relaxed_in": "r²SCAN", "starting_structure": "a calculated one from the Materials Project"}, "values": {"plasma_frequency_eV": 2.83, "rms_fermi_velocity_1e5_m_per_s": 3.0, "resistivity_times_mean_free_path_1e-16_ohm_m2": 19.2, "lowest_plasma_frequency_eV": 2.32, "highest_plasma_frequency_eV": 3.65, "resistivity_times_mean_free_path_along_best_axis_1e-16_ohm_m2": 11.1, "resistivity_times_mean_free_path_along_worst_axis_1e-16_ohm_m2": 30.1}, "ground_state": {"method": "r²SCAN", "program": "dft", "energy_above_hull_meV_per_atom": 20, "magnetic_order": "none"}, "notes_on_the_results": {"notes": ["The plasma frequency is 2.32 eV in the ab plane and 3.65 along c, with a root mean square of 2.83. On their own k-mesh, these sums have 0.77 states per eV and atom at the Fermi level.", "The resistivity times λ is 30.1 × 10⁻¹⁶ Ω m² in the ab plane and 11.1 along c, with a harmonic mean of 19.2.", "The remaining notes are on the crystal's structure and ground state.", "Spin–orbit coupling takes the ground state's density of states at the Fermi level from 0.83 to 2.27 per eV per atom. So large a change may come from a sharp peak, and is then unreliable."]}, "run_times": {"this_property": ["r²SCAN single point with band energies (10 atoms, 192 k-points, bands at 48 k-points): 37 s on 4 vCPUs (AMD EPYC).", "r²SCAN single point with band energies, 2 runs (10 atoms, 192 k-points): 17 s (bands at 105 k-points) and 30 s (bands at 320 k-points) on 16 vCPUs (AMD EPYC).", "BoltzTraP2, band interpolation and Boltzmann transport, 2 runs (10 atoms, 30 bands): 9 s (105 irreducible k-points) and 10 s (48 irreducible k-points) on 4 vCPUs (AMD EPYC).", "Together these used 16 vCPU-minutes."]}}